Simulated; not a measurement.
{"formula": "TcSCl3", "space_group": "P1", "property": "Bader charges", "method": {"name": "r²SCAN+rVV10, with Bader's analysis of the density", "program": "our DFT code", "known_error": "In our tests on over 100 crystals, our DFT code's and VASP's mean charges of an element differed by 0.01 e in the median, and by about 0.3 e at most, in perchlorates, where our DFT code's match a calculation with all the electrons."}, "notes": ["Sites are numbered by element in the order of the structure's list, and are given only where an element's atoms differ by 0.05 e or more.", "A Bader charge is not an oxidation state: in a salt it's usually smaller, and in an alloy it also counts how the atoms share the space.", "Our own script averages the atoms' charges, and gives any maximum of the density on a bond between two like atoms of a non-metal or metalloid to those atoms.", "The remaining notes are on the crystal's structure and ground state.", "Without a U, the gap in r²SCAN+rVV10 of a compound with moments on an open d shell can be several times too narrow.", "r²SCAN+rVV10 can choose the wrong magnetic order, or give one to a crystal that really has none."], "caution": "The crystal's structure or ground state is in some doubt; see the notes after the results.", "structure": {"cell": {"a": 6.742, "b": 6.886, "c": 11.863, "alpha": 75.42, "beta": 74.87, "gamma": 72.39}, "sites": [["Tc", "1a", 0, 0, 0], ["Tc", "1a", 0.0515, 0.077, 0.2828], ["Tc", "1a", 0.3962, 0.8668, 0.7685], ["Tc", "1a", 0.6476, 0.2101, 0.5218], ["S", "1a", 0.1153, 0.3196, 0.3502], ["S", "1a", 0.1659, 0.6659, 0.8], ["S", "1a", 0.8837, 0.3926, 0.4929], ["S", "1a", 0.9223, 0.7592, 0.93], ["Cl", "1a", 0.1043, 0.1759, 0.8009], ["Cl", "1a", 0.1067, 0.2524, 0.0808], ["Cl", "1a", 0.3555, 0.4799, 0.5421], ["Cl", "1a", 0.3785, 0.8125, 0.9782], ["Cl", "1a", 0.3845, 0.8673, 0.2689], ["Cl", "1a", 0.4076, 0.9693, 0.5601], ["Cl", "1a", 0.6346, 0.1061, 0.7303], ["Cl", "1a", 0.6622, 0.1977, 0.0201], ["Cl", "1a", 0.6736, 0.2652, 0.3106], ["Cl", "1a", 0.6835, 0.5951, 0.7419], ["Cl", "1a", 0.9418, 0.9071, 0.4832], ["Cl", "1a", 0.9442, 0.8241, 0.2014]], "relaxed_in": "r²SCAN+rVV10", "starting_structure": "a calculated one from the Alexandria database"}, "values": {"mean_charges_e": {"Tc": 1.5, "S": -0.1, "Cl": -0.47}, "charges_of_unlike_sites_e": {"S1": -0.08, "S2": -0.12, "S3": -0.08, "S4": -0.13, "Cl1": -0.47, "Cl2": -0.5, "Cl3": -0.45, "Cl4": -0.47, "Cl5": -0.43, "Cl6": -0.5, "Cl7": -0.49, "Cl8": -0.42, "Cl9": -0.47, "Cl10": -0.44, "Cl11": -0.46, "Cl12": -0.5}, "mean_basin_volumes_Å3": {"Tc": 13.0, "S": 25.1, "Cl": 28.0}}, "ground_state": {"method": "r²SCAN+rVV10", "program": "our DFT code", "energy_above_hull_meV_per_atom": 66, "magnetic_order": "ferrimagnetic", "kind_of_order_is_decided_in_this_method": false}, "notes_on_the_results": {"notes": ["The remaining notes are on the crystal's structure and ground state.", "The crystal's relaxation began in space group C2/c with 20 atoms in the primitive cell, and didn't keep that symmetry.", "The magnetic order is undecided, since a start with parallel spins from this structure ends lower.", "Against the structure on which the magnetic orders were first compared, the lowest one's relaxation strains the crystal by up to 8.3% and shifts atoms by up to 0.50 Å.", "Relaxed from the crystal's structure, a start with parallel spins ends as low or lower, so the magnetic order is in doubt."]}, "run_times": {"this_property": ["Our DFT code, r²SCAN+rVV10 single point with Bader charges (20 atoms, 90 k-points, spin-polarised): 2.6 min on 16 vCPUs (Intel Xeon)."]}}